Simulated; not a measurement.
{"formula": "Zr2NiAl3", "space_group": "R-3m", "property": "altermagnetism and spin splitting", "method": {"name": "r²SCAN", "program": "dft", "known_error": "Its classing of a given order agreed with a second analysis for all 137 antiferromagnets in our tests, so it is as sure as the calculated order and structure."}, "caution": "The crystal's structure or ground state is in some doubt; see the notes after the results.", "structure": {"cell": {"a": 5.257, "c": 12.473}, "sites": [["Zr", "6c", 0, 0, 0.3734], ["Ni", "3a", 0, 0, 0], ["Al", "9d", 0.5, 0, 0.5]], "relaxed_in": "r²SCAN", "starting_structure": "a calculated one from the Materials Project"}, "values": {"is_altermagnet": false, "largest_spin_moment_within_a_sphere_μB": 0.43}, "ground_state": {"method": "r²SCAN", "program": "dft", "energy_above_hull_meV_per_atom": 8, "magnetic_order": "antiferromagnetic"}, "notes_on_the_results": {"notes": ["In the calculated order, spins are parallel out to 3.08 Å, and opposed in all of the Zr–Zr pairs at 3.16 Å and in none at 3.20 Å. The real crystal's pattern can be another.", "It isn't an altermagnet, since a translation takes one spin's atoms to the other's, which makes the two spins' bands the same at every k-point. None of the orders that were searched is one.", "The remaining notes are on the crystal's structure and ground state.", "DFT often gives a metal weak moments that the real one lacks, so this one's may not be real."]}}